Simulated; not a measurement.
{"formula": "Sr2Ni7", "space_group": "R-3m", "property": "electric field gradients and quadrupole couplings", "method": {"name": "r²SCAN", "program": "our DFT code", "known_error": "In our tests on 74 crystals, none a known magnet or with a U, 83 quadrupole couplings lay typically 10% from the measured ones, but small ones can be far off, and in four salts with nearly degenerate d orbitals Fe's Mössbauer splittings were mostly 1.6 to 3 times too large."}, "notes": ["The gradients are for atoms at rest. Vzz is the tensor's principal value of largest size. A coupling is the size of eQVzz/h, for the isotope's tabulated quadrupole moment Q (Stone, IAEA, INDC(NDS)-0833, 2021). A site's number counts its element's sites in the structure's order.", "The gradients are those of the magnetic state, whose order, uneven filling of the orbitals or slight distortion can give a site a gradient or an asymmetry that the structure's symmetry forbids. Where it makes a site's atoms differ, the largest is given. An NQR line leaves out the hyperfine field of that order, which would split it.", "The remaining notes are on the crystal's structure and ground state.", "r²SCAN can give a metal moments that are too large, or that the real one lacks, and can choose the wrong order."], "caution": "Some of these results are doubtful; see the notes after them.", "structure": {"cell": {"a": 5.083, "c": 36.136}, "sites": [["Sr", "6c", 0, 0, 0.3521], ["Sr", "6c", 0, 0, 0.449], ["Ni", "3a", 0, 0, 0], ["Ni", "6c", 0, 0, 0.1134], ["Ni", "6c", 0, 0, 0.2213], ["Ni", "9d", 0.5, 0, 0.5], ["Ni", "18h", 0.164, 0.836, 0.94]], "relaxed_in": "r²SCAN", "starting_structure": "a calculated one from the Alexandria database"}, "values": {"sites": {"Sr1": {"Vzz_1e21_V_per_m2": -0.51, "asymmetry": 0.0, "isotope": "87Sr", "quadrupole_coupling_size_MHz": 3.78, "highest_NQR_line_MHz": 0.629}, "Sr2": {"Vzz_1e21_V_per_m2": 6.77, "asymmetry": 0.0, "isotope": "87Sr", "quadrupole_coupling_size_MHz": 50.0, "highest_NQR_line_MHz": 8.33}, "Ni1": {"Vzz_1e21_V_per_m2": -2.22, "asymmetry": 0.0, "Vzz_axis": "along c", "isotope": "61Ni", "quadrupole_coupling_size_MHz": 8.7, "highest_NQR_line_MHz": 4.35}, "Ni2": {"Vzz_1e21_V_per_m2": 1.14, "asymmetry": 0.0, "Vzz_axis": "along c", "isotope": "61Ni", "quadrupole_coupling_size_MHz": 4.45, "highest_NQR_line_MHz": 2.23}, "Ni3": {"Vzz_1e21_V_per_m2": -0.53, "asymmetry": 0.0, "Vzz_axis": "along c", "isotope": "61Ni", "quadrupole_coupling_size_MHz": 2.07, "highest_NQR_line_MHz": 1.04}, "Ni4": {"Vzz_1e21_V_per_m2": 2.29, "asymmetry": 0.39, "Vzz_axis": "at right angles to c", "isotope": "61Ni", "quadrupole_coupling_size_MHz": 8.96, "highest_NQR_line_MHz": 4.59}, "Ni5": {"Vzz_1e21_V_per_m2": -1.28, "asymmetry": 0.52, "Vzz_axis": "at 38° to its shortest bond (to Ni)", "isotope": "61Ni", "quadrupole_coupling_size_MHz": 5.0, "highest_NQR_line_MHz": 2.61}}}, "ground_state": {"method": "r²SCAN", "program": "our DFT code", "energy_above_hull_meV_per_atom": 64, "magnetic_order": "ferromagnetic", "kind_of_order_is_decided_in_this_method": false}, "notes_on_the_results": {"notes": ["At Ni3, a coarser mesh of k-points changes the gradient by 11%.", "By Löwdin's projections, Ni1's d orbitals hold 8.89 electrons, and dxy + dx²−y² − (dxz + dyz)/2 − dz² is +0.18, with z along the axis of Vzz; Ni4's d orbitals hold 8.83 electrons, and dxy + dx²−y² − (dxz + dyz)/2 − dz² is −0.12, with z along the axis of Vzz; Ni5's d orbitals hold 8.86 electrons, and dxy + dx²−y² − (dxz + dyz)/2 − dz² is +0.16, with z along the axis of Vzz. These counts move charge from anions to cations, so they compare only between sites with like neighbours, and to about 0.03 electron. A positive imbalance makes Vzz more positive, but uneven p orbitals, which aren't counted, often outweigh it.", "The gradient at Ni1, Ni2, Ni3, Ni4 and Ni5 is less sure than the known error says. In our repeats of gradients over 0.3 × 10²¹ V/m² that passed our other checks, our DFT code's and VASP's sizes differed by over a quarter at 17 of 48 sites of Ni and 12 of 44 of Ir, against 4% of all others.", "At Sr1 and Sr2, a coarser mesh of k-points may change the gradient by up to a quarter, or by 0.04 × 10²¹ V/m² where it is small.", "The remaining notes are on the crystal's structure and ground state.", "The magnetic order is undecided, since the lowest states are too close to rank with confidence."]}, "run_times": {"this_property": ["Our DFT code, r²SCAN single point with electric field gradients, 2 runs (18 atoms, spin-polarised): 1.8 min (432 k-points) and 2.2 min (784 k-points) on 16 vCPUs (Intel Xeon).", "Our DFT code, r²SCAN single point (18 atoms, 400 k-points, spin-polarised): 2.9 min on 16 vCPUs (Intel Xeon).", "Together these used 1.8 vCPU-hours."]}}